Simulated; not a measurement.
{"formula": "Ca4Rh7P6", "space_group": "Im-3m", "property": "optical response and colour of a metal", "method": {"name": "r²SCAN", "program": "dft", "known_error": "In our tests on 21 metals, its reflectance near 633 nm missed the measured one by 4 percentage points in the median, but by 19 to 28 in copper, TiN and AuAl₂, and in an earlier test by 38 in VN."}, "notes": ["The spectrum is that of independent particles, without local fields or spin–orbit coupling. The free electrons' damping isn't calculated, but taken as 0.1 eV. The transitions between bands are smeared by 0.1 eV, and their lifetimes, which would smooth peaks and dips, are left out.", "A reflectance is a flat surface's at normal incidence, and the colour is that of its mirror reflection in daylight. They and ε are means over polarisations. The film is free-standing and has that mean ε, and the sunlight is AM1.5G. The sphere is far smaller than the wavelength, and a value for a range is a mean over photon energy. The dip is the lowest clear local minimum from 390 to 750 nm, and its place is only rough.", "The lowest plasmon is taken as the first energy at which ε₁ rises through zero with an ε₂ under 2, or under 5 if that zero is sharp. The strongest peak of energy loss can lie far higher. Over 8 eV ε₁ often grazes zero, so the plasmon can be many eV wide, and another zero could have counted. Its energy hasn't been tested against measurement."], "structure": {"cell": {"a": 8.137}, "sites": [["Ca", "8c", 0.25, 0.25, 0.25], ["Rh", "2a", 0, 0, 0], ["Rh", "12d", 0.25, 0, 0.5], ["P", "12e", 0.3304, 0, 0]], "relaxed_in": "r²SCAN", "starting_structure": "a guess, made by putting other elements into another crystal's structure, and relaxing or resizing it with learned potentials"}, "values": {"unscreened_plasma_energy_of_free_electrons_eV": 1.93, "lowest_plasmon_eV": 17.24, "interband_onset_eV": null, "reflectance_percent": {"450 nm": 49, "550 nm": 60, "633 nm": 50, "650 nm": 49}, "permittivity_at_633_nm": {"ε1": 7.1, "ε2": 21}, "dip_in_reflectance": {"wavelength_nm": 480, "reflectance_percent": 47}, "interband_ε2": {"0.5 eV": 32, "0.75 eV": 39, "1 eV": 33, "1.25 eV": 28, "1.5 eV": 28, "2 eV": 23, "3 eV": 13, "5 eV": 6.6}, "colour_CIELAB": {"L*": 80, "a*": -6, "b*": 8, "C*": 10}, "sunlight_absorbed_by_an_opaque_piece_percent": 45, "daylight_through_a_10_nm_film_percent": 21, "absorption_of_a_small_sphere_in_water_um2_per_um3": {"400 to 700 nm": 16, "700 to 1350 nm": 4.8}, "mean_interband_ε2_from_800_to_2500_nm": 33}, "ground_state": {"method": "r²SCAN", "program": "dft", "energy_above_hull_meV_per_atom": 104, "magnetic_order": "none"}, "notes_on_the_results": {"notes": ["The mean ε₁ first rises through zero at 0.40 eV, but with an ε₂ of 45 that is too damped to count as a plasmon. The lowest zero that is sharp, or has little loss, is the plasmon at 17.24 eV.", "Up to 8 eV, the mean ε₂ of the transitions between bands has local peaks of 45 at 0.8 eV and 7.7 at 4.6 eV. It is already over 1 at 0.3 eV, the lowest energy that is looked at, so no onset is given. A clear window, in which it stays under 1 just above the plasmon, is looked for only where the plasmon lies under 5 eV.", "Between 0.5 and 5 eV, a small sphere of it in water absorbs with its most prominent peak at 3.54 eV, where its cross-section for each volume is 53 μm² per μm³ and ε is −1.2 + 6.3i. The sphere's plasmon needs ε₁ near −3.5 and a small ε₂."]}, "run_times": {"this_property": ["r²SCAN single point with independent-particle optics (17 atoms, 6×6×6 k-mesh, 231 bands, k·p interpolation between the k-points): 1.9 min on 4 vCPUs (Intel Xeon)."]}}